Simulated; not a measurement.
{"formula": "Tl3BiCl6", "space_group": "P4_2/m", "property": "surface energy and band edges", "of": {"face": "(1 0 1)", "termination": "Tl, with half a plane of Tl at 0.47 Å, Cl at 0.68 Å and Cl at 1.47 Å beneath it as cut"}, "method": {"name": "r²SCAN+rVV10 on a slab", "program": "dft"}, "notes": ["The cut isn't flat, but goes round some atoms.", "The cut breaks 15.6 Tl–Cl (3.14 to 3.46 Å) bonds per nm², besides 7.8 Tl–Cl (3.67 to 3.73 Å) contacts, for the two new faces together.", "The slab is bare and stoichiometric. A learned potential (PET-OMat) chose its cut and starting positions, from which r²SCAN+rVV10 relaxed it, with its middle held.", "The values leave out spin–orbit coupling.", "The remaining notes are on the crystal's structure and ground state.", "Without spin–orbit coupling, the gap in r²SCAN+rVV10 of a compound of Pb, Bi or Po can be far wider than the real one, as it is in PbTe and Bi₂Te₃.", "With spin–orbit coupling a gap in r²SCAN+rVV10 is usually too narrow, so it needn't be nearer the real one than the gap without."], "caution": "Some of these results are doubtful; see the notes after them.", "values": {"surface_energy_J_per_m2": null, "ionisation_energy_eV": null, "electron_affinity_eV": null}, "structure": {"cell": {"a": 8.875, "c": 7.368}, "sites": [["Tl", "2a", 0, 0, 0], ["Tl", "4j", 0.4166, 0.2327, 0], ["Bi", "2c", 0, 0.5, 0], ["Cl", "4j", 0.2982, 0.5659, 0], ["Cl", "8k", 0.0676, 0.294, 0.2573]], "relaxed_in": "r²SCAN+rVV10", "starting_structure": "a calculated one from the Materials Project", "slab": {"atoms": 80, "thickness_A": 11.3, "surface_cell": {"a": 11.54, "b": 17.75, "gamma": 90.0}}}, "ground_state": {"method": "r²SCAN+rVV10", "program": "dft", "energy_above_hull_meV_per_atom": 11, "magnetic_order": "none"}, "notes_on_the_results": {"notes": ["More than 3.5 Å below the face, neighbouring atoms move 0.5 Å against each other as the slab relaxes, so it may no longer be a piece of this crystal. So its figures are unreliable, and none is given as a value."], "on_the_method": {"known_error": "None applies, since it gives no value."}}, "run_times": {"this_property": ["The learned potential PET-OMat, first guess at the structure, which DFT may not use (20 atoms): 11 s on 4 vCPUs (AMD EPYC).", "The learned potential PET-OMat, screening and relaxations of candidate slabs, 3 runs (at most 128 atoms): from 97 s (1 face) to 12 min (13 faces) on 16 vCPUs (AMD EPYC), summing to 17 min.", "r²SCAN+rVV10 single point, 14 runs: from 9 s (40 atoms, 16 k-points) to 1.8 min (120 atoms, 4 k-points, cell with vacuum) on 16 vCPUs (AMD EPYC), summing to 8.1 min.", "r²SCAN+rVV10 single point, 4 runs: from 12 s (20 atoms, 24 k-points) to 23 s (40 atoms, 4 k-points, cell with vacuum) on 4 vCPUs (AMD EPYC), summing to 70 s.", "r²SCAN+rVV10 relaxation in a fixed cell, 9 runs (cell with vacuum): from 25 s (40 atoms, 4 k-points, 6 steps) to 4.4 min (120 atoms, 4 k-points, 9 steps) on 16 vCPUs (AMD EPYC), summing to 12 min.", "r²SCAN+rVV10 single point with band energies, 4 runs (cell with vacuum): from 47 s (60 atoms, 9 k-points, bands at 11 k-points) to 4.6 min (120 atoms, 4 k-points, bands at 12 k-points) on 16 vCPUs (AMD EPYC), summing to 9.9 min.", "r²SCAN+rVV10 single point with band energies (20 atoms, 3×3×3 k-mesh, bands at 1 k-point): 11 s on 4 vCPUs (AMD EPYC).", "HSE06 single point with band energies (20 atoms, 3×3×3 k-mesh, bands at 3 k-points): 24 s on 16 vCPUs (AMD EPYC).", "HSE06 single point, 4 runs (cell with vacuum): from 31 s (40 atoms, 2 k-points) to 3.3 min (80 atoms, 2 k-points) on 16 vCPUs (AMD EPYC), summing to 6.1 min.", "Together these used 14 vCPU-hours.", "These runs were for 5 cuts of its faces together."]}}